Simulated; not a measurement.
{"formula": "LaCoSb3", "space_group": "Pbcm", "property": "orbital make-up of the electronic states", "method": {"name": "r²SCAN, with Löwdin's projections of the states", "program": "our DFT code", "known_error": "In our tests on 61 crystals, our DFT code and VASP agreed within 0.05 eV on a centre and 1 point on a share nine times in ten, but another choice of orbitals often changes a share by 10 to 60% of itself, and typically moves a centre by 0.1 eV, or by 0.3 for an early metal's d and 0.7 for a metal's p."}, "notes": ["Our DFT code projects the states on free atoms' orbitals, made orthogonal by Löwdin's method, and our own script averages over energy, so counts and shares are approximate.", "A shell's centre is the mean energy of the middle 80% of its filled states, over all its element's atoms, and its marks are the means around their 10% and 90% points. Its count includes its share of the bonds, so a formally empty shell has one too.", "Energies are from the Fermi level, and states are counted down to −12 eV, or −17 for La 5d, Sb 5s and Sb 5p. A shell may have gaps between its marks, so its centre is a mean and needn't be a level. Weight in a distant band can pull a mark far out, and the centre too.", "Densities of states are of both spins, and are converged to about 5%, except beside narrow peaks and in dips. Those at the Fermi level are averaged over about 0.1 eV, so beside a steep edge they take in its tail.", "The rest of the states lies in shells that aren't named, such as most elements' outer s, or in no orbital, as between the atoms. Most metals' empty p shells aren't projected on, so their neighbours' counts and shares take in part of that weight.", "The d shell of La is wide enough to take in part of the neighbours' states, so its weight in the filled states and at the Fermi level can be too high.", "The f shell of La is empty in the free atom, so its count is mixed in from other states, and its weight in the filled states and at the Fermi level depends much on the projection.", "These states are calculated without spin–orbit coupling, which would split Sb 5p.", "The remaining notes are on the crystal's structure and ground state.", "r²SCAN puts the magnetic metals Cr, Fe and Co too low in energy beside many of their compounds, so one that has been made can seem unstable, most of all where that element is among its competing phases.", "r²SCAN can give a metal moments that are too large, or that the real one lacks, and can choose the wrong order."], "caution": "The crystal's structure or ground state is in some doubt; see the notes after the results.", "structure": {"cell": {"a": 13.118, "b": 6.188, "c": 12.189}, "sites": [["La", "4c", 0.2013, 0.25, 0], ["La", "4d", 0.1966, 0.7266, 0.25], ["Co", "8e", 0.406, 0.5424, 0.6378], ["Sb", "4c", 0.4733, 0.25, 0], ["Sb", "4c", 0.7125, 0.25, 0], ["Sb", "4d", 0.2938, 0.2287, 0.25], ["Sb", "4d", 0.444, 0.6083, 0.25], ["Sb", "8e", 0.0021, 0.5114, 0.6237]], "relaxed_in": "r²SCAN", "starting_structure": "a calculated one from the Materials Project"}, "values": {"filled_shells": {"La 5d": {"electrons_per_atom": 2.2, "centre_eV": -2.68, "lower_mark_eV": null, "upper_mark_eV": -0.7}, "La 4f": {"electrons_per_atom": 0.2, "centre_eV": -1.56, "lower_mark_eV": -5.0, "upper_mark_eV": -0.3}, "Co 3d": {"electrons_per_atom": 8.0, "centre_eV": -1.78, "lower_mark_eV": -3.5, "upper_mark_eV": -0.7}, "Sb 5s": {"electrons_per_atom": 1.6, "centre_eV": -9.42, "lower_mark_eV": -11.4, "upper_mark_eV": -5.3}, "Sb 5p": {"electrons_per_atom": 3.4, "centre_eV": -3.02, "lower_mark_eV": -6.3, "upper_mark_eV": -1.0}}, "states_at_the_fermi_level_per_eV_per_atom": 0.4, "mean_states_per_eV_per_atom_in_ranges_from_the_fermi_level": {"−1.5 to 0 eV": 0.84, "−0.3 to 0 eV": 0.33, "0 to 0.3 eV": 0.41, "0 to 1.5 eV": 0.48}, "shares_at_the_fermi_level_percent": {"Sb 5p": 38, "Co 3d": 35, "La 5d": 14, "Sb 5s": 5, "La 4f": 4, "the rest": 4}, "states_at_the_fermi_level_per_eV_per_atom_of_its_element": {"La 5d": 0.28, "La 4f": 0.076, "Co 3d": 0.7, "Sb 5s": 0.032, "Sb 5p": 0.25}}, "ground_state": {"method": "r²SCAN", "program": "our DFT code", "energy_above_hull_meV_per_atom": 59, "magnetic_order": "ferromagnetic", "kind_of_order_is_decided_in_this_method": false}, "notes_on_the_results": {"notes": ["Part of La 5d lies far down, among the s bands, which pull its lower mark down to −8.3 eV, so that isn't given as a value.", "Within 1.5 eV of the Fermi level the density of states, per eV and atom and averaged over about 0.1 eV, is highest (1.27) at the lower end of that range. Within 1.5 eV of the Fermi level it is lowest (0.33) at −0.20 eV.", "The remaining notes are on the crystal's structure and ground state.", "The magnetic order is undecided, since the lowest states are too close to rank with confidence."]}, "run_times": {"this_property": ["Our DFT code, r²SCAN single point with density of states, 2 runs (40 atoms, 330-point k-mesh for the density of states, spin-polarised): 12 min (54 k-points) and 28 min (180 k-points) on 16 vCPUs (AMD EPYC)."]}}